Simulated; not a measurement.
{"material": "amorphous In₅₉Hf₃₀Sn₁₁ oxide", "nominal_atomic_percent": {"Hf": 11.09, "In": 21.81, "O": 63.03, "Sn": 4.07}, "how_its_cells_were_made": "The learned potential PET-MAD-S 1.6 cooled 6 melts of about 100 atoms (starting temperature 3900 to 4500 K) at 92 to 260 K/ps, with its pressure corrected to DFT's, to 45% of their starting temperature, and then to 300 K in a few ps. VASP, in r²SCAN+rVV10 without spin, then relaxed each glass's atoms and volume at 0 K. Springs kept the hot anions from pairing. So fast a quench leaves more disorder than a real glass has, and the composition may really crystallise or unmix.", "cell": "Number 5 of 6. One cell's values scatter about the glass's.", "atoms_in_the_cell": {"Hf": 12, "In": 22, "O": 65, "Sn": 4}, "structure": {"method": "A learned potential's quench, last relaxed in r²SCAN+rVV10 by our DFT code.", "cubic_cell_side_angstrom": 10.972, "positions_angstrom": {"Hf": [[0.8, 6.61, 1.93], [9.0, 4.18, 0.76], [1.4, 3.6, 6.63], [6.94, 2.99, 8.58], [1.42, 5.4, 9.82], [10.58, 9.63, 1.46], [6.04, 1.63, 0.34], [3.28, 3.68, 2.19], [4.64, 3.2, 5.86], [0.74, 2.36, 0.77], [8.37, 8.51, 7.07], [3.99, 5.99, 7.75]], "In": [[2.77, 0.5, 6.61], [10.63, 1.96, 8.82], [1.51, 8.62, 9.08], [0.06, 7.17, 5.54], [8.6, 6.86, 3.18], [6.35, 4.16, 2.73], [2.57, 9.26, 3.81], [6.87, 5.43, 5.82], [9.7, 7.28, 10.51], [4.94, 0.61, 3.35], [6.97, 6.52, 9.64], [2.67, 10.83, 0.46], [3.17, 6.0, 4.51], [4.13, 6.91, 1.1], [9.53, 4.96, 7.69], [8.08, 2.26, 5.67], [10.12, 4.08, 4.04], [3.32, 2.66, 9.54], [8.22, 10.54, 9.55], [0.47, 1.28, 3.85], [8.42, 10.07, 4.22], [5.02, 9.33, 9.16]], "O": [[6.85, 8.92, 5.69], [9.13, 7.99, 4.94], [1.0, 3.17, 4.75], [5.26, 7.24, 8.72], [6.63, 6.3, 3.93], [4.21, 1.32, 5.2], [10.7, 6.09, 3.65], [7.53, 1.55, 9.84], [4.1, 1.19, 10.86], [5.81, 7.87, 0.34], [1.56, 1.53, 9.94], [6.89, 0.53, 4.68], [4.97, 2.44, 2.18], [6.26, 1.85, 6.95], [10.48, 8.5, 7.16], [2.2, 5.39, 2.74], [5.61, 4.45, 7.31], [1.67, 10.06, 7.66], [3.19, 2.46, 7.33], [3.3, 4.72, 9.13], [10.67, 6.25, 8.98], [7.92, 6.58, 7.23], [7.93, 4.66, 9.19], [4.8, 6.73, 5.83], [0.71, 3.84, 8.56], [7.01, 9.96, 7.88], [3.21, 9.25, 10.2], [4.79, 5.0, 1.52], [10.13, 10.52, 3.2], [2.24, 6.67, 0.31], [4.03, 4.07, 4.1], [2.29, 6.85, 8.39], [7.17, 8.71, 2.99], [0.64, 1.54, 6.91], [0.18, 8.79, 10.59], [8.13, 6.09, 0.36], [6.42, 0.24, 1.91], [8.43, 4.8, 2.73], [1.41, 10.73, 5.03], [9.85, 7.69, 1.74], [4.61, 9.76, 4.72], [1.25, 8.58, 2.28], [3.05, 4.77, 6.31], [2.17, 3.78, 0.35], [9.53, 2.03, 4.29], [6.2, 10.44, 10.46], [4.4, 10.49, 7.52], [10.06, 10.92, 8.71], [0.25, 5.27, 6.37], [7.3, 3.14, 1.05], [9.05, 10.58, 6.15], [8.91, 2.73, 7.67], [8.28, 8.25, 9.23], [10.02, 2.8, 10.62], [0.68, 0.31, 1.08], [10.46, 3.34, 2.04], [8.74, 4.47, 5.68], [10.88, 5.52, 0.47], [5.43, 3.05, 9.85], [1.96, 2.12, 2.45], [8.68, 9.87, 0.59], [3.46, 10.47, 2.35], [1.99, 7.65, 5.05], [4.07, 7.56, 3.12], [6.42, 3.47, 4.77]], "Sn": [[5.61, 8.02, 4.38], [10.89, 10.53, 6.86], [6.79, 9.42, 1.14], [5.93, 10.78, 6.3]]}}, "density": {"method": "The volume that VASP's r²SCAN+rVV10 gave after the learned potential's quench.", "known_error": "It was 4% from the measured density (root mean square) in 45 oxide glasses and dense films.", "g_per_cm3": 7.77}, "thermal_conductivity": {"method": "Calculated by the harmonic theory of Allen and Feldman, in r²SCAN+rVV10 without spin, by our plane-wave PAW DFT code. That relaxed the cell's atoms again at its volume, to 0.003 eV/Å, and found its force constants by perturbation theory, at 500 eV and Γ. They were interpolated to 4×4×4 wavevectors, with the long-ranged forces of the Born charges. A mode's diffusivity sums its couplings to the others by the heat flux, and we gave that sum's delta function a Gaussian's standard deviation of 0.99 meV, which is four spacings of the lower half of the modes. The modes have Bose–Einstein statistics, and the structure is frozen at every temperature. Anharmonicity, the long free paths of sound waves, any electrons' heat and a film's interfaces are left out.", "known_error": "It usually reads low, and it failed its check on films. For about 55 bulk oxide glasses at room temperature, it gave a median 0.8 of the measured value, and 0.65 to 1.1 for eight in ten. About a quarter of those were measured as diffusivities, which we multiplied by our own heat capacities. For 19 oxide and nitride films the median was 0.8 too, but that range was 0.5 to 1.6, and it predicted the changes between one laboratory's films no better than assuming none. In–Zn and In–Ga–Zn oxides read 0.45 to 0.75, and no oxide of Hf or Zr could be checked. Other temperatures are nearly unchecked, and the cold values can be much lower still, as Si₃N₄'s was at 100 K.", "at_300_k_w_per_m_k": 0.837, "along_x_y_and_z_at_300_k_w_per_m_k": [0.872, 0.82, 0.819], "by_temperature_w_per_m_k": {"100 K": 0.442, "150 K": 0.596, "200 K": 0.706, "250 K": 0.783, "300 K": 0.837, "400 K": 0.902, "500 K": 0.937, "600 K": 0.958}}, "dielectric_response": {"method": "Perturbation theory in r²SCAN+rVV10 by our DFT code, on a shifted 2×2×2 mesh, with the ions' part from the harmonic modes at Γ. One soft mode can dominate that part in a cell.", "known_error": "These weren't themselves checked against measurements. In 356 oxide cells both constants were a median 2% above those of a method in VASP, whose static constant erred by about 25% against measured oxides. That one was 1.6 to 1.8 times too high for five of nine films with much La or Zr, and only 0.4 to 0.6 of the four highest measured constants, those of Nb₂O₅, SrTa₂O₆, LaLuO₃ and a bismuth borate.", "electronic_dielectric_constant": 4.36, "static_dielectric_constant": 18.3, "mean_born_charges_e": {"Hf": 4.96, "In": 3.37, "O": -2.31, "Sn": 4.05}}, "notes_on_the_results": {"remarks": ["1 of the 6 melts showed Bragg peaks at first, and ended amorphous only when cooled again, faster."]}, "run_times": ["r²SCAN+rVV10 relaxation, perturbation theory with a field and Allen–Feldman sums in our DFT code (103 atoms): 799 s on 16 vCPUs (AMD EPYC)."]}